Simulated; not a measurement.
{"series": "Ions by the loss of Me from SnMe₄₋ₙIₙ, in the gas", "what_changes": "the number of Me ligands that I replaces, n", "about": "These values are gathered from the members' own records, and the series may have further members that aren't given here. A pair of members is compared in the methods that have both. The methods disagree on it if two put it in opposite orders, each by more than any stated margin, and it's otherwise too close to tell if one is within that margin. Signs are counted likewise. A percentage is null where the mean size is within the margin. Agreement between methods doesn't show that they're right.", "quantities": [{"quantity": "the threshold at 0 K of dissociative attachment, with the electron on what is lost, in eV", "methods_and_checks": ["A threshold is the least energy that an electron has to bring for the parts at rest, with no barrier or resonance calculated, and a negative one means that the step gives out energy. Single points in PySCF, in a triple-zeta basis with diffuse functions (quadruple zeta for CCSD(T)), on ωB97X-D3(BJ) structures, with a shared spin–orbit shift and, unless the value is vertical, zero-point energy. A member may never have been made. Each ion has the lowest form that any start reached. Other isomers weren't searched for, and may lie lower. Thresholds of attachment aren't checked against measurements."], "members": [{"member": "e⁻ + SnMe4 → SnMe3 + CH3⁻", "ωB97M-V": 2.95, "PBE0-D3(BJ)": 2.97, "r²SCAN-D4": 2.83, "B2GP-PLYP-D3(BJ)": 2.98, "CCSD(T)": 2.96}, {"member": "e⁻ + SnMe3I → SnMe2I + CH3⁻", "ωB97M-V": 2.85, "PBE0-D3(BJ)": 2.87, "r²SCAN-D4": 2.72, "B2GP-PLYP-D3(BJ)": 2.87, "CCSD(T)": 2.87}, {"member": "e⁻ + SnMe2I2 → SnMeI2 + CH3⁻", "ωB97M-V": 2.75, "PBE0-D3(BJ)": 2.75, "r²SCAN-D4": 2.6, "B2GP-PLYP-D3(BJ)": 2.76, "CCSD(T)": 2.76}, {"member": "e⁻ + SnMeI3 → SnI3 + CH3⁻", "ωB97M-V": 2.6, "PBE0-D3(BJ)": 2.59, "r²SCAN-D4": 2.44, "B2GP-PLYP-D3(BJ)": 2.59, "CCSD(T)": 2.59}], "agreement": {"margin": 0.05, "all methods": {"on_each_member's_sign": {"agree": 4, "disagree": 0}, "on_each_pair's_order": {"agree": 6, "disagree": 0}}, "PBE0-D3(BJ) against ωB97M-V": {"on_each_member's_sign": {"agree": 4, "disagree": 0}, "on_each_pair's_order": {"agree": 6, "disagree": 0}, "mean_difference": 0.0075, "mean_absolute_difference_as_percent_of_the_mean_size": 0.4, "mean_absolute_difference_in_changes_between_members_as_percent_of_their_mean_size": 9.6}, "r²SCAN-D4 against ωB97M-V": {"on_each_member's_sign": {"agree": 4, "disagree": 0}, "on_each_pair's_order": {"agree": 6, "disagree": 0}, "mean_difference": -0.14, "mean_absolute_difference_as_percent_of_the_mean_size": 5.0, "mean_absolute_difference_in_changes_between_members_as_percent_of_their_mean_size": 12.2}, "B2GP-PLYP-D3(BJ) against ωB97M-V": {"on_each_member's_sign": {"agree": 4, "disagree": 0}, "on_each_pair's_order": {"agree": 6, "disagree": 0}, "mean_difference": 0.0125, "mean_absolute_difference_as_percent_of_the_mean_size": 0.6, "mean_absolute_difference_in_changes_between_members_as_percent_of_their_mean_size": 11.3}, "CCSD(T) against ωB97M-V": {"on_each_member's_sign": {"agree": 4, "disagree": 0}, "on_each_pair's_order": {"agree": 6, "disagree": 0}, "mean_difference": 0.0075, "mean_absolute_difference_as_percent_of_the_mean_size": 0.4, "mean_absolute_difference_in_changes_between_members_as_percent_of_their_mean_size": 7.8}}}, {"quantity": "the threshold at 0 K of dissociative ionisation, in eV", "methods_and_checks": ["A threshold is the least energy that an electron has to bring for the parts at rest, with no barrier or resonance calculated, and a negative one means that the step gives out energy. Single points in PySCF, in a triple-zeta basis with diffuse functions (quadruple zeta for CCSD(T)), on ωB97X-D3(BJ) structures, with a shared spin–orbit shift and, unless the value is vertical, zero-point energy. A member may never have been made. Each ion has the lowest form that any start reached. Other isomers weren't searched for, and may lie lower. The check that follows covers only the members that are marked as within it. On 16 measured thresholds of dissociative ionisation (of halomethanes, three hydrides and three carbonyls), ωB97M-V is off by a mean of 0.25 eV (2.1%), which passes the limit of 3% that was set beforehand, as do its trends."], "members": [{"member": "e⁻ + SnMe4 → SnMe3⁺ + CH3 + 2 e⁻", "ωB97M-V": 9.3, "PBE0-D3(BJ)": 9.19, "r²SCAN-D4": 9.1, "B2GP-PLYP-D3(BJ)": 9.22, "CCSD(T)": 9.38}, {"member": "e⁻ + SnMe3I → SnMe2I⁺ + CH3 + 2 e⁻", "ωB97M-V": 9.72, "PBE0-D3(BJ)": 9.58, "r²SCAN-D4": 9.46, "B2GP-PLYP-D3(BJ)": 9.58, "CCSD(T)": 9.73}, {"member": "e⁻ + SnMe2I2 → SnMeI2⁺ + CH3 + 2 e⁻", "ωB97M-V": 10.1, "PBE0-D3(BJ)": 9.94, "r²SCAN-D4": 9.8, "B2GP-PLYP-D3(BJ)": 9.92, "CCSD(T)": 10.04}, {"member": "e⁻ + SnMeI3 → SnI3⁺ + CH3 + 2 e⁻", "ωB97M-V": 10.39, "PBE0-D3(BJ)": 10.23, "r²SCAN-D4": 10.08, "B2GP-PLYP-D3(BJ)": 10.19, "CCSD(T)": 10.29}], "agreement": {"margin": 0.05, "all methods": {"on_each_member's_sign": {"agree": 4, "disagree": 0}, "on_each_pair's_order": {"agree": 6, "disagree": 0}}, "PBE0-D3(BJ) against ωB97M-V": {"on_each_member's_sign": {"agree": 4, "disagree": 0}, "on_each_pair's_order": {"agree": 6, "disagree": 0}, "mean_difference": -0.143, "mean_absolute_difference_as_percent_of_the_mean_size": 1.4, "mean_absolute_difference_in_changes_between_members_as_percent_of_their_mean_size": 4.7}, "r²SCAN-D4 against ωB97M-V": {"on_each_member's_sign": {"agree": 4, "disagree": 0}, "on_each_pair's_order": {"agree": 6, "disagree": 0}, "mean_difference": -0.268, "mean_absolute_difference_as_percent_of_the_mean_size": 2.7, "mean_absolute_difference_in_changes_between_members_as_percent_of_their_mean_size": 10.1}, "B2GP-PLYP-D3(BJ) against ωB97M-V": {"on_each_member's_sign": {"agree": 4, "disagree": 0}, "on_each_pair's_order": {"agree": 6, "disagree": 0}, "mean_difference": -0.15, "mean_absolute_difference_as_percent_of_the_mean_size": 1.5, "mean_absolute_difference_in_changes_between_members_as_percent_of_their_mean_size": 11.0}, "CCSD(T) against ωB97M-V": {"on_each_member's_sign": {"agree": 4, "disagree": 0}, "on_each_pair's_order": {"agree": 6, "disagree": 0}, "mean_difference": -0.0175, "mean_absolute_difference_as_percent_of_the_mean_size": 0.6, "mean_absolute_difference_in_changes_between_members_as_percent_of_their_mean_size": 16.7}}}, {"quantity": "the threshold at 0 K of dissociative attachment, with the electron on what remains, in eV", "methods_and_checks": ["A threshold is the least energy that an electron has to bring for the parts at rest, with no barrier or resonance calculated, and a negative one means that the step gives out energy. Single points in PySCF, in a triple-zeta basis with diffuse functions (quadruple zeta for CCSD(T)), on ωB97X-D3(BJ) structures, with a shared spin–orbit shift and, unless the value is vertical, zero-point energy. A member may never have been made. Each ion has the lowest form that any start reached. Other isomers weren't searched for, and may lie lower. Thresholds of attachment aren't checked against measurements."], "members": [{"member": "e⁻ + SnMe4 → SnMe3⁻ + CH3", "ωB97M-V": 1.44, "PBE0-D3(BJ)": 1.42, "r²SCAN-D4": 1.19, "B2GP-PLYP-D3(BJ)": 1.37, "CCSD(T)": 1.39}, {"member": "e⁻ + SnMe3I → SnMe2I⁻ + CH3", "ωB97M-V": 0.45, "PBE0-D3(BJ)": 0.45, "r²SCAN-D4": 0.24, "B2GP-PLYP-D3(BJ)": 0.38, "CCSD(T)": 0.42}, {"member": "e⁻ + SnMe2I2 → SnMeI2⁻ + CH3", "ωB97M-V": -0.44, "PBE0-D3(BJ)": -0.44, "r²SCAN-D4": -0.63, "B2GP-PLYP-D3(BJ)": -0.49, "CCSD(T)": -0.45}, {"member": "e⁻ + SnMeI3 → SnI3⁻ + CH3", "ωB97M-V": -1.26, "PBE0-D3(BJ)": -1.29, "r²SCAN-D4": -1.46, "B2GP-PLYP-D3(BJ)": -1.33, "CCSD(T)": -1.26}], "agreement": {"margin": 0.05, "all methods": {"on_each_member's_sign": {"agree": 4, "disagree": 0}, "on_each_pair's_order": {"agree": 6, "disagree": 0}}, "PBE0-D3(BJ) against ωB97M-V": {"on_each_member's_sign": {"agree": 4, "disagree": 0}, "on_each_pair's_order": {"agree": 6, "disagree": 0}, "mean_difference": -0.0125, "mean_absolute_difference_as_percent_of_the_mean_size": 1.4, "mean_absolute_difference_in_changes_between_members_as_percent_of_their_mean_size": 1.2}, "r²SCAN-D4 against ωB97M-V": {"on_each_member's_sign": {"agree": 4, "disagree": 0}, "on_each_pair's_order": {"agree": 6, "disagree": 0}, "mean_difference": -0.212, "mean_absolute_difference_as_percent_of_the_mean_size": 23.7, "mean_absolute_difference_in_changes_between_members_as_percent_of_their_mean_size": 2.1}, "B2GP-PLYP-D3(BJ) against ωB97M-V": {"on_each_member's_sign": {"agree": 4, "disagree": 0}, "on_each_pair's_order": {"agree": 6, "disagree": 0}, "mean_difference": -0.065, "mean_absolute_difference_as_percent_of_the_mean_size": 7.2, "mean_absolute_difference_in_changes_between_members_as_percent_of_their_mean_size": 0.7}, "CCSD(T) against ωB97M-V": {"on_each_member's_sign": {"agree": 4, "disagree": 0}, "on_each_pair's_order": {"agree": 6, "disagree": 0}, "mean_difference": -0.0225, "mean_absolute_difference_as_percent_of_the_mean_size": 2.5, "mean_absolute_difference_in_changes_between_members_as_percent_of_their_mean_size": 1.9}}}]}